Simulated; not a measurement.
{"formula": "KDyMgCl6", "space_group": "P-31c", "property": "effective masses", "method": {"name": "r²SCAN+rVV10 without spin–orbit coupling or phonons, as the bare bands' conductivity masses, averaged over each edge's carriers at 300 K", "program": "Our DFT code and BoltzTraP2 26.3.1"}, "notes": ["A carrier's mass is the harmonic mean over directions.", "The distance to the next band is the least at one k-point, among the states within 0.1 eV of the edge.", "Real 4f levels, which are left out, can lie within the gap, and then take the place of a band edge.", "Coordinates of k are in the reciprocal axes of the conventional cell.", "The remaining notes are on the crystal's structure and ground state.", "Dy is calculated as trivalent, with its 4f electrons held in the core, so their moment and levels are left out. Its PAW file is pslibrary's, regenerated with an added f projector that was set by agreement with VASP.", "The gap in r²SCAN+rVV10 is usually too narrow, but the 4f levels that are left out, above all Pr's and Tb's, can really lie inside a wide gap, and make the real one narrower still."], "caution": "Some of these results are doubtful; see the notes after them.", "structure": {"cell": {"a": 6.688, "c": 13.172}, "sites": [["K", "2b", 0, 0, 0], ["Dy", "2c", "1/3", "2/3", 0.25], ["Mg", "2d", "2/3", "1/3", 0.25], ["Cl", "12i", 0.0144, 0.3778, 0.6391]], "relaxed_in": "r²SCAN+rVV10", "starting_structure": "a calculated one from the Alexandria database"}, "values": {"electron_mass_mₑ": 2.8, "electron_masses_by_direction_mₑ": {"in the ab plane": 2.0, "along c": 15}, "electron_density_of_states_mass_mₑ": 5.7, "effective_density_of_conduction_states_at_300_K_per_cm3": 3.4e+20, "conduction_bottom_at": "Γ", "distance_to_the_next_conduction_band_eV": 0.0, "hole_mass_mₑ": 7.3, "hole_masses_by_direction_mₑ": {"in the ab plane": 13, "along c": 3.8}, "hole_density_of_states_mass_mₑ": 13, "effective_density_of_valence_states_at_300_K_per_cm3": 1.2e+21, "valence_top_at": "near k = (0.39, 0, 0)", "distance_to_the_next_valence_band_eV": 0.0}, "ground_state": {"method": "r²SCAN+rVV10", "program": "our DFT code", "energy_above_hull_meV_per_atom": 22, "magnetic_order_without_4f_moments": "none"}, "notes_on_the_results": {"on_the_method": {"known_error": "We have no test on bands as narrow as its holes', whose masses depend strongly on the functional, and whose real carriers often hop as small polarons."}}, "run_times": {"this_property": ["Our DFT code, r²SCAN+rVV10 single point with band energies, 5 runs (18 atoms, 32 k-points): from 7 s (bands at 23 k-points) to 38 s (bands at 320 k-points) on 16 vCPUs, summing to 95 s.", "Our DFT code, r²SCAN+rVV10 single point with band energies (18 atoms, 32 k-points, bands at 1 k-point): 17 s on 4 vCPUs (Intel Xeon).", "BoltzTraP2, band interpolation and Boltzmann transport (18 atoms, 19 bands, 138 irreducible k-points): 8 s on 4 vCPUs (AMD EPYC).", "Together these used 27 vCPU-minutes."]}}